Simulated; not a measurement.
{"formula": "GaRhF6", "space_group": "C2/m", "property": "one free layer's structure and bands, and the energy to peel it off the crystal", "method": {"name": "r²SCAN+rVV10, with HSE06 for the gap that is marked so", "program": "dft", "known_error": "In our tests its exfoliation energies lay within the wide scatter of measurements for three crystals and 35% under the one measurement for a fourth, the gaps of 11 monolayers were on average a fifth narrower than tunnelling spectra give on a substrate (which itself narrows them), and the ionisation energies of three dichalcogenides were within 0.15 eV of the usual values on a substrate, so that with the narrow gaps their affinities came out 0.4 to 0.6 eV too large, while wide-gap BN's ionisation energy was 1.5 eV too small. Those tests were all without HSE06."}, "notes": ["Here k is in the reciprocal vectors of the layer's cell.", "The layer's values leave out spin–orbit coupling.", "The shortest contact between the crystal's layers is F–F.", "The layer was relaxed with about 14 Å of vacuum between its images, keeping its symmetry, and wasn't tested for distortions or unstable vibrations. Its cell is converged to about 0.3% by its stress, with any steps made between relaxations in fixed cells.", "The space group and the ground state are the bulk crystal's, as are the sizes of the errors in the later notes, though their warnings about the method hold for the layer too.", "The remaining notes are on the crystal's structure and ground state.", "In our tests on compounds of Rh, Ir, Pd, Pt or Au with oxygen or a halogen, the gap in r²SCAN+rVV10 was typically 30 to 50% narrower than HSE06's, which may itself be too wide."], "caution": "Some of these results are doubtful; see the notes after them.", "values": {"exfoliation_energy_meV_per_Å2": 19.3, "exfoliation_energy_meV_per_atom": 56, "layer_band_gap_eV": 2.26, "layer_gap_is_direct": null, "layer_least_direct_gap_eV": 2.34, "layer_least_direct_gap_at": "k = (0.5, −0.5)", "layer_band_gap_hse06_eV": 4.14, "layer_ionisation_energy_eV": 7.87, "layer_electron_affinity_eV": 5.6, "layer_magnetic_order": "none", "layer_thickness_between_outermost_nuclei_Å": 2.49, "layer_strain_when_freed_percent": {"least": -0.5, "greatest": 0.2}, "layer_spacing_in_the_crystal_Å": 4.1, "shortest_contact_between_layers_Å": 2.86}, "structure": {"free_layer": {"layer_group_in_its_standard_setting": "cmmm", "cell": {"a": 4.874, "b": 4.874, "gamma": 104.61}, "columns": ["element", "x", "y", "height_Å"], "atoms": [["Ga", 0.0, 0.0, 0.0], ["Rh", 0.5, 0.5, 0.0], ["F", 0.2407, 0.2407, -1.246], ["F", 0.7593, 0.7593, -1.246], ["F", 0.2442, 0.7558, 0.0], ["F", 0.7558, 0.2442, 0.0], ["F", 0.2407, 0.2407, 1.246], ["F", 0.7593, 0.7593, 1.246]], "relaxed_in": "r²SCAN+rVV10"}, "bulk_crystal": {"cell": {"a": 4.878, "b": 8.203, "c": 4.873, "beta": 104.24}, "sites": [["Ga", "2a", 0, 0, 0], ["Rh", "2d", 0, 0.5, 0.5], ["F", "4i", 0.2472, 0, 0.7594], ["F", "8j", 0.2392, 0.1514, 0.2431]], "relaxed_in": "r²SCAN+rVV10", "starting_structure": "a calculated one from the Alexandria database"}}, "ground_state": {"method": "r²SCAN+rVV10", "program": "dft", "energy_above_hull_meV_per_atom": 87, "magnetic_order": "none"}, "notes_on_the_results": {"notes": ["The layer's gap comes out indirect, with its valence top at Γ and its conduction bottom at k = (0.5, −0.5), but by under 0.1 eV, too little for the method to settle.", "In HSE06, by the DFT code, at the same positions and without spin–orbit coupling, the layer's gap is 4.14 eV, direct or nearly so. The crystal's gap in HSE06 is 4.12 eV."]}, "run_times": {"this_property": ["r²SCAN+rVV10 single point, 5 runs (8 atoms): from 7 s to 12 s (both of those: 175 k-points) on 4 vCPUs (Intel Xeon), summing to 47 s.", "r²SCAN+rVV10 relaxation in a fixed cell, 5 runs (8 atoms, 25 k-points, cell with vacuum): from 10 s (3 steps) to 14 s (4 steps) on 4 vCPUs (Intel Xeon), summing to 63 s.", "r²SCAN+rVV10 single point with band energies, 2 runs (8 atoms, 25 k-points, cell with vacuum): 16 s (bands at 8 k-points) and 29 s (bands at 44 k-points) on 4 vCPUs (Intel Xeon).", "HSE06 single point with band energies, 2 runs (8 atoms): 10 s (30 k-points, bands at 5 k-points) and 11 s (5×5×5 k-mesh, bands at 10 k-points) on 16 vCPUs (AMD EPYC).", "Together these used 16 vCPU-minutes."]}}